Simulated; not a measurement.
{"formula": "C12H22N2O2S2", "space_group": "P-1", "property": "orbital make-up of the electronic states", "method": {"name": "r²SCAN+rVV10, with Löwdin's projections of the states", "program": "our DFT code", "known_error": "In our tests on 61 crystals, our DFT code and VASP agreed within 0.05 eV on a centre and 1 point on a share nine times in ten, but another choice of orbitals often changes a share by 10 to 60% of itself, and typically moves a centre by 0.1 eV, or by 0.3 for an early metal's d and 0.7 for a metal's p."}, "notes": ["Our DFT code projects the states on free atoms' orbitals, made orthogonal by Löwdin's method, and our own script averages over energy, so counts and shares are approximate.", "A shell's centre is the mean energy of the middle 80% of its filled states, over all its element's atoms, and its marks are the means around their 10% and 90% points. Its count includes its share of the bonds, so a formally empty shell has one too.", "Energies are from the valence-band top, and states are counted down to −12 eV. A shell may have gaps between its marks, so its centre is a mean and needn't be a level. Weight in a distant band can pull a mark far out, and the centre too.", "The shares of the highest filled and the lowest empty state are means over any states that are degenerate with them. Those within 0.3 eV can differ, since a flatter band nearby can outweigh that state.", "The rest of the states lies in shells that aren't named, such as most elements' outer s, or in no orbital, as between the atoms.", "The remaining notes are on the crystal's structure and ground state.", "In a crystal of molecules, the gap in r²SCAN+rVV10 was typically 35 to 45% narrower than by G₀W₀ in our tests."], "caution": "Some of these results are doubtful; see the notes after them.", "structure": {"cell": {"a": 5.673, "b": 7.473, "c": 8.269, "alpha": 105.07, "beta": 96.26, "gamma": 92.33}, "sites": [["C", "2i", 0.0061, 0.3238, 0.175], ["C", "2i", 0.1489, 0.3485, 0.4701], ["C", "2i", 0.1534, 0.7917, 0.1283], ["C", "2i", 0.1992, 0.6699, 0.9575], ["C", "2i", 0.2347, 0.5351, 0.5943], ["C", "2i", 0.4014, 0.0235, 0.7658], ["H", "2i", 0.0007, 0.7339, 0.1724], ["H", "2i", 0.0695, 0.2572, 0.5374], ["H", "2i", 0.1128, 0.9305, 0.1187], ["H", "2i", 0.2202, 0.5269, 0.9648], ["H", "2i", 0.2538, 0.9836, 0.6645], ["H", "2i", 0.2949, 0.2812, 0.4099], ["H", "2i", 0.3229, 0.6223, 0.5275], ["H", "2i", 0.3609, 0.5137, 0.6952], ["H", "2i", 0.3668, 0.7168, 0.923], ["H", "2i", 0.3348, 0.0897, 0.8842], ["H", "2i", 0.493, 0.9008, 0.7764], ["O", "2i", 0.1985, 0.2689, 0.1323], ["N", "2i", 0.0311, 0.6274, 0.6605], ["S", "2i", 0.3974, 0.8187, 0.2945]], "relaxed_in": "r²SCAN+rVV10", "starting_structure": "a measured one from the Crystallography Open Database"}, "values": {"filled_shells": {"C 2p": {"electrons_per_atom": 2.8, "centre_eV": -5.55, "lower_mark_eV": -8.6, "upper_mark_eV": -3.2}, "H 1s": {"electrons_per_atom": 0.7, "centre_eV": -5.61, "lower_mark_eV": -9.8, "upper_mark_eV": -2.9}, "O 2p": {"electrons_per_atom": 4.7, "centre_eV": -3.3, "lower_mark_eV": -7.1, "upper_mark_eV": -1.0}, "N 2p": {"electrons_per_atom": 3.2, "centre_eV": -5.06, "lower_mark_eV": -10.4, "upper_mark_eV": -0.8}, "S 3p": {"electrons_per_atom": 4.0, "centre_eV": -2.14, "lower_mark_eV": -5.8, "upper_mark_eV": -0.1}}, "shares_within_0.3_eV_of_the_valence_band_top_percent": {"S 3p": 81, "H 1s": 7, "C 2p": 6, "O 2p": 3, "N 2p": 1, "the rest": 2}, "shares_within_0.3_eV_of_the_conduction_band_bottom_percent": {"C 2p": 44, "O 2p": 17, "H 1s": 12, "N 2p": 9, "S 3p": 5, "the rest": 13}, "shares_of_the_highest_filled_state_percent": {"S 3p": 82, "C 2p": 7, "H 1s": 6, "O 2p": 3, "N 2p": 1, "the rest": 2}, "shares_of_the_lowest_empty_state_percent": {"C 2p": 49, "O 2p": 20, "H 1s": 9, "N 2p": 8, "S 3p": 3, "the rest": 11}}, "ground_state": {"method": "r²SCAN+rVV10", "program": "our DFT code", "energy_above_hull_meV_per_atom": 124, "magnetic_order": "none"}, "notes_on_the_results": {"notes": ["What a shell has below the lowest energy that is counted, as in the 2s bands of N, O and F, is left out, so its count can be short. That limit may run through a band here, so the marks and centres of N 2p may depend on it.", "The remaining notes are on the crystal's structure and ground state.", "Its volume ends 6% smaller than in the measured structure from which it began. The calculation leaves out thermal and zero-point expansion."]}, "run_times": {"this_property": ["Our DFT code, r²SCAN+rVV10 single point with density of states (40 atoms, 80 k-points, 560-point k-mesh for the density of states): 52 s on 16 vCPUs (AMD EPYC)."]}}